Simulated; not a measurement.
{"formula": "Y2Te3", "space_group": "R-3m", "property": "point defect", "of": {"defect": "Ca on Y's site"}, "method": {"name": "r²SCAN+rVV10 supercell at one k-point, searched from several starting structures in PBEsol, corrected for its size, and set against HSE06's band edges", "program": "VASP 6.6.1, with our DFT code for the band edges and the permittivity, and pydefect 0.10.1 for the correction", "known_error": "Twenty-four acceptors' levels were 0.26 eV from measured ones on average, and mostly too deep; formation energies were 0.5 eV off for Schottky and Frenkel pairs, nearly all in halides, and a like calculation of neutral oxygen vacancies was 0.8 eV off."}, "notes": ["Charges from +3 to −1 were calculated, in a supercell of 50 atoms whose images lie 11.5 Å apart. There, at one mean-value k-point, away from Γ, VASP relaxed 14 defect structures with PBEsol, and then, with r²SCAN+rVV10, the best at each charge that the defect held. A relaxation stops, often at its first step in the second functional, once it is predicted to gain under 4 meV more in the first or 8 meV in the second, and that gain is counted. One that runs out of steps may have up to 50 meV left. The size correction (after Kumagai and Oba) uses a static permittivity of 7.7 to 17.2 by axis.", "Only the nearest neighbours are listed, so longer bonds may be left out.", "The remaining notes are on the crystal's structure and ground state.", "The gap in r²SCAN+rVV10 is typically 20 to 30% too narrow, by our tests.", "With spin–orbit coupling a gap in r²SCAN+rVV10 is usually too narrow, so it needn't be nearer the real one than the gap without."], "caution": "Some of these results are doubtful; see the notes after them.", "structure": {"cell": {"a": 4.365, "c": 31.413}, "sites": [["Y", "6c", 0, 0, 0.3969], ["Te", "3a", 0, 0, 0], ["Te", "6c", 0, 0, 0.2196]], "relaxed_in": "r²SCAN+rVV10", "starting_structure": "a calculated one from the Alexandria database"}, "values": {"host_band_gap_eV": 1.51, "stable_charges": [0, -1], "transition_levels": [{"charges": "0/-1", "above_valence_band_eV": 0.05, "below_conduction_band_eV": 1.46, "kind": "shallow acceptor"}], "formation_energy_with_fermi_level_at_valence_band_top_eV": {"+1": 2.28, "0": 1.56, "-1": 1.62}, "formation_energy_with_fermi_level_in_mid_gap_eV": 0.86, "growth_for_these_energies": {"favours_the_defect": "most", "chemical_potentials_from_elements_at_0_K_eV": {"Ca": -3.81, "Y": -3.55}, "in_equilibrium_with": ["solid YTe₂ from Alexandria", "solid CaY₂Te₄ from the Materials Project"]}}, "ground_state": {"method": "r²SCAN+rVV10", "program": "our DFT code", "energy_above_hull_meV_per_atom": 74, "magnetic_order": "none"}, "notes_on_the_results": {"notes": ["Aligned by the mean electrostatic potential, HSE06's valence-band top lies 0.20 eV below r²SCAN+rVV10's, and its conduction-band bottom 0.10 eV above r²SCAN+rVV10's, whose gap is 1.22 eV with the supercell's settings. These values leave out spin–orbit coupling, which narrows the ground state's gap by 0.21 eV. Unless it is said below, a deep level stays put while those edges move, so its depth changes by that edge's shift.", "The level (0/−1) is shallow: no deeper state of its hole was found by a search that began in PBEsol, and a hydrogen-like model with a calculated band mass of 0.65 free-electron masses binds it by roughly 0.051 eV. No positive state was found to be stable in the gap (though the crossing (+1/−1) lies only 0.33 eV inside the valence band).", "At a charge of −1, it has 6 Te at 3.05 to 3.28 Å, where Y had 6 Te at 2.97 to 3.22 Å.", "At a charge of +1 it or the atoms near it can rearrange, but the best such structure that was found misses being stable by 0.71 eV where it comes nearest: it has 6 Te at 3.04 to 3.25 Å, where Y had 6 Te at 2.97 to 3.22 Å, and lies 0.4 Å off the site, and 2 Te atoms have moved 0.7 to 0.8 Å off their sites, and two Te have formed a bond of 2.94 Å.", "With the Fermi level at the valence-band top, the formation energy is 3.38 eV at a charge of +3 and 2.75 eV at +2. By these runs those charges are never stable, and in a larger cell the defect may not keep them.", "The remaining notes are on the crystal's structure and ground state.", "The crystal lies 74 meV per atom above another structure of this formula, one from the Materials Project in space group Fddd."]}, "run_times": {"this_property": ["Our DFT code, r²SCAN single point, 2 runs (5 atoms): 5 s (64 k-points) and 9 s (338 k-points) on 4 vCPUs (Intel Xeon).", "Our DFT code, r²SCAN single point with band energies, 4 runs (5 atoms): from 7 s (64 k-points, bands at 19 k-points) to 9 s (64 k-points, bands at 49 k-points) on 4 vCPUs (Intel Xeon), summing to 31 s.", "Our DFT code, HSE06 single point with band energies (5 atoms, 100 k-points, bands at 4 k-points): 80 s on 16 vCPUs (Intel Xeon).", "Our DFT code, r²SCAN DFPT Γ-point phonons, permittivity and Born charges with their ground state (5 atoms, 100 k-points, 500-point k-mesh for the density and further k-points of its own for the field's response): 71 s on 16 vCPUs (Intel Xeon).", "pydefect, finite-size charge corrections, 16 runs: 1 to 4 s each on 4 vCPUs (AMD EPYC), summing to 34 s.", "Its runs, timed or not, include those on the perfect crystal, and any on an element, but not those behind its hull of competing phases."]}}